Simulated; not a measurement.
{"formula": "BP", "space_group": "F-43m", "property": "the band gap in LAK, TASK, mTASK or HLE17, semilocal stand-ins for a hybrid", "method": {"name": "a meta-GGA made for gaps, starting from the crystal as relaxed in r²SCAN", "program": "VASP 6.6.1", "settings": {"functional": "HLE17"}, "run_in": "HLE17", "in_general": "Each meta-GGA is self-consistent on the ground state's structure and magnetic order, without spin–orbit coupling. In our tests against measured gaps, mean errors for s–p semiconductors and wide-gap insulators were: TASK +0.1 and −0.5 eV, mTASK +0.4 and +0.5, LAK −0.2 and −2.4, HLE17 −0.3 and −1.7, and r²SCAN −0.6 and −2.5. All were low for oxides with empty d shells, and TASK averaged −0.7 in oxides and fluorides. VASP gives the levels, and our own scripts find the band edges. Any check in GPAW calls Libxc through a wrapper of our own for LAK and HLE17, and makes some of its PAW files afresh.", "caveats": ["HLE17's authors scaled its exchange and correlation empirically, partly to match semiconductors' measured band gaps, and this crystal may have been among those used."]}, "values": {"band_gap_in_HLE17_in_eV": 2.2, "excess_of_the_least_direct_gap_over_the_band_gap_in_HLE17_in_eV": 1.9}, "structure": {"cell": {"a": 4.537}, "sites": [["B", "4a", 0, 0, 0], ["P", "4c", 0.25, 0.25, 0.25]], "relaxed_in": "r²SCAN", "starting_structure": "a measured one from the Crystallography Open Database"}, "notes_on_the_results": {"notes": ["Band gap in HLE17, by VASP, on the structure that r²SCAN gave: 2.20 eV, indirect, from Γ to a point near k = (0.82, 0, 0). The least direct gap is 4.10 eV, at Γ. Here k is in the reciprocal axes of the conventional cell.", "Band gap in r²SCAN itself, by our DFT code in the ground state: 1.41 eV, indirect, from Γ to a point near k = (0.83, 0, 0)."]}, "run_times": {"this_calculation": ["VASP, HLE17 ground state and band-edge search (2 atoms, 7×7×7 k-mesh): 30 s on 16 vCPUs (AMD EPYC)."]}}